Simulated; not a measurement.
{"formula": "BaIrTeO6", "space_group": "P312", "property": "orbital make-up of the electronic states", "method": {"name": "r²SCAN, with Löwdin's projections of the states", "program": "our DFT code", "known_error": "In our tests on 61 crystals, our DFT code and VASP agreed within 0.05 eV on a centre and 1 point on a share nine times in ten, but another choice of orbitals often changes a share by 10 to 60% of itself, and typically moves a centre by 0.1 eV, or by 0.3 for an early metal's d and 0.7 for a metal's p."}, "notes": ["Our DFT code projects the states on free atoms' orbitals, made orthogonal by Löwdin's method, and our own script averages over energy, so counts and shares are approximate.", "A shell's centre is the mean energy of the middle 80% of its filled states, over all its element's atoms, and its marks are the means around their 10% and 90% points. Its count includes its share of the bonds, so a formally empty shell has one too.", "What a shell has below the lowest energy that is counted, as in the 2s bands of N, O and F, is left out, so its count can be short.", "Energies are from the valence-band top, and states are counted down to −12 eV, or −17 for Ba 5p and Te 5s. A shell may have gaps between its marks, so its centre is a mean and needn't be a level. Weight in a distant band can pull a mark far out, and the centre too.", "The shares of the highest filled and the lowest empty state are means over any states that are degenerate with them. Those within 0.3 eV can differ, since a flatter band nearby can outweigh that state.", "The rest of the states lies in shells that aren't named, such as most elements' outer s, or in no orbital, as between the atoms. Most metals' empty p shells aren't projected on, so their neighbours' counts and shares take in part of that weight.", "The empty d shell of Ba is projected on for the shares, and not for the counts.", "The d shell of Ba is wide enough to take in part of the neighbours' states, so its weight in the filled states can be too high.", "These states are calculated without spin–orbit coupling, which would split Ba 5p, Ir 5d and Te 5p.", "The remaining notes are on the crystal's structure and ground state.", "The magnetic orders were compared without spin–orbit coupling, which is strong on Ir, and can change which is lowest.", "r²SCAN can choose the wrong magnetic order, or give one to a crystal that really has none."], "caution": "The crystal's structure or ground state is in some doubt; see the notes after the results.", "structure": {"cell": {"a": 5.282, "c": 5.788}, "sites": [["Ba", "1a", 0, 0, 0], ["Ir", "1d", "1/3", "2/3", 0.5], ["Te", "1f", "2/3", "1/3", 0.5], ["O", "6l", 0.3815, 0.0069, 0.6884]], "relaxed_in": "r²SCAN", "starting_structure": "a calculated one from the Alexandria database"}, "values": {"filled_shells": {"Ba 5p": {"electrons_per_atom": 5.9, "centre_eV": -11.73, "lower_mark_eV": -12.0, "upper_mark_eV": -10.2}, "Ir 5d": {"electrons_per_atom": 6.7, "centre_eV": -3.36, "lower_mark_eV": -7.1, "upper_mark_eV": -0.3}, "Te 5s": {"electrons_per_atom": 0.8, "centre_eV": -10.44, "lower_mark_eV": -12.0, "upper_mark_eV": -4.3}, "Te 5p": {"electrons_per_atom": 1.3, "centre_eV": -6.74, "lower_mark_eV": -7.6, "upper_mark_eV": -3.5}, "O 2p": {"electrons_per_atom": 5.0, "centre_eV": -4.11, "lower_mark_eV": -7.2, "upper_mark_eV": -2.0}}, "shares_within_0.3_eV_of_the_valence_band_top_percent": {"Ir 5d": 59, "O 2p": 37, "Te 5p": 1, "Ba 5d": 1, "the rest": 2}, "shares_within_0.3_eV_of_the_conduction_band_bottom_percent": {"Ir 5d": 60, "O 2p": 34, "Ba 5d": 1, "Te 5p": 1, "Te 5s": 1, "the rest": 2}, "shares_of_the_highest_filled_state_percent": {"Ir 5d": 57, "O 2p": 40, "Te 5p": 1, "the rest": 2}, "shares_of_the_lowest_empty_state_percent": {"Ir 5d": 63, "O 2p": 31, "Te 5p": 2, "Ba 5d": 1, "Te 5s": 1, "the rest": 2}, "other_spins_edge_below_the_valence_band_top_eV": 0.22, "other_spins_edge_above_the_conduction_band_bottom_eV": 1.77, "top_and_bottom_have_opposite_spins": false}, "ground_state": {"method": "r²SCAN", "program": "our DFT code", "energy_above_hull_meV_per_atom": 25, "magnetic_order": "ferromagnetic", "kind_of_order_is_decided_in_this_method": false}, "notes_on_the_results": {"notes": ["The highest energy at which Ba 5p holds most of the states is −11.54 eV, and the next band begins 0.35 eV above that.", "The remaining notes are on the crystal's structure and ground state.", "The magnetic order is undecided, since an order that lay near or below parallel spins in rougher runs has no final run on this structure.", "A distortion to a lower symmetry strains the crystal by up to 0.9% and shifts atoms by up to 0.07 Å, which is averaged out in the structure that is given.", "Without a U, the gap in r²SCAN of a compound with moments on an open d shell can be several times too narrow."]}, "run_times": {"this_property": ["Our DFT code, r²SCAN single point with density of states, 2 runs (36 atoms, 48 k-points, 384-point k-mesh for the density of states, spin-polarised): 8.9 to 9.3 min each on 16 vCPUs (AMD EPYC).", "Of these, the runs added for the analysis of the shells (methods run: r²SCAN) used 2.5 vCPU-hours.", "Of these, the runs added for the analysis of the band edges (methods run: r²SCAN) used 2.4 vCPU-hours.", "A calculation may also rest on runs that weren't added for it."]}}